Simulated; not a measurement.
{"material": "monolayer HfSe₂ on Mo(111)", "family": "contacts to monolayer semiconductors", "design": {"channel": "HfSe2", "contact": "Mo", "face": "(111)"}, "system": "monolayer HfSe₂ on Mo(111)", "channel": "HfSe₂", "contact": "Mo", "contact_structure": "bcc", "contact_face": "(111)", "method": "One unstrained sheet on a slab of the contact, relaxed in r²SCAN+rVV10 by our DFT code, with 0.1 eV of Gaussian smearing, from a structure that the learned potential PET-MAD had chosen and relaxed. The free sheet's HSE06 band edges, with spin–orbit shifts from r²SCAN in VASP, are placed by the electrostatic potential at the sheet's innermost atoms. The values are the cells' weighted mean.", "check_against_measurements": {"summary": "Against published spectra of 18 monolayers on clean conductors (such as those of Bruix et al.), hole barriers were 0.20 eV off (root mean square, and 0.64 at worst), and the change from one channel to another 0.13 eV off, while three monolayer transistors' electron barriers (Xing et al. and Liu et al.) were 0.16 to 0.63 eV under the calculated ones. The change from one contact to another is much less sure: in those spectra it was 0.23 eV off, no better than predicting no change (0.20), and in devices, mostly of thicker flakes that were calculated as one sheet, it was 0.34 eV off against 0.42, a gain that rests on one laboratory's series, with only 5 of 14 large calculated changes measured at half their size or more. One more measured contact gave no result, as its relaxation didn't settle. A later comparison, with one spectrum each of MoSSe, WSSe, PtTe₂, phosphorene, arsenene and PbI₂ (such as that of Sakano et al.), was worse: their hole barriers were 0.38 eV off (0.73 for phosphorene), and a change of channel 0.41 eV, against 0.73 for predicting none. Beyond those, only the dichalcogenides of Mo and W, PtSe₂, InSe and GaSe were compared. The other properties, the metallic compounds and most of the other contacts weren't.", "properties": {"electron barrier": {"bar": "missed, with an error of 0.23 eV in a change of contact in spectra, against 0.20 for predicting no change, though it met the bar in devices and, over all the spectra, for a change of channel", "least_change_taken_as_resolved": "0.45 eV"}, "hole barrier": {"bar": "missed, with an error of 0.23 eV in a change of contact in spectra, against 0.20 for predicting no change, though it met the bar in devices and, over all the spectra, for a change of channel", "least_change_taken_as_resolved": "0.45 eV"}}, "failed": {"a barrier's change between two contacts, against spectra": "an error in a change of 0.23 eV, against a bar of 0.40 and 0.20 for predicting no change, though it beat that against devices"}}, "limits": "This is an ideal, clean and static contact to an undoped sheet, unlike a metal that is evaporated straight onto one. The free sheet's edges are moved rigidly, which leaves out the contact's screening of the gap and the mixing of their states. Barriers read from transistors can be far lower. Only pure Fe, Co and Ni have spin, and no charge density wave is looked for, though a contact's free top layer can relax into one. The sheet can shift one thin slab's work function by up to about 0.3 eV.", "caution": "Some of these results are doubtful; see the notes after them.", "definitions": "The electron barrier is the sheet's conduction edge less the Fermi level, and the hole barrier the Fermi level less its valence edge. The spacing is between the two facing planes of atoms. The work of separation parts the two without letting either relax.", "free_sheet": {"structure": "1T", "lattice_A": [3.754, 3.754], "ionisation_energy_eV": 5.908, "electron_affinity_eV": 4.772}, "values": {"electron_barrier_eV": 0.159, "hole_barrier_eV": 0.978, "work_function_of_slab_underside_eV": 3.979, "vacuum_level_change_on_adding_sheet_eV": 0.8, "rigid_work_of_separation_J_per_m2": 1.782, "spacing_between_outer_planes_A": 1.916}, "cells": [{"contact_thickness": "9 planes", "contact_strains": [-0.0249, -0.0249], "area_A2": 48.83, "weight": 0.5, "values": {"electron_barrier_eV": 0.164, "hole_barrier_eV": 0.972, "work_function_of_slab_underside_eV": 3.967, "vacuum_level_change_on_adding_sheet_eV": 0.813, "rigid_work_of_separation_J_per_m2": 1.763, "spacing_between_outer_planes_A": 1.919}, "largest_force_eV_per_A": 0.027, "structure_from_learned_potential": {"cell_A": [[7.509, 0.0, 0.0], [-3.754, 6.503, 0.0], [0.0, 0.0, 26.299]], "symbols": ["Hf", "Se", "Se", "Hf", "Se", "Se", "Hf", "Se", "Se", "Hf", "Se", "Se", "Mo", "Mo", "Mo", "Mo", "Mo", "Mo", "Mo", "Mo", "Mo", "Mo", "Mo", "Mo", "Mo", "Mo", "Mo", "Mo", "Mo", "Mo", "Mo", "Mo", "Mo", "Mo", "Mo", "Mo", "Mo", "Mo", "Mo"], "positions_A": [[5.706, 1.002, 17.714], [5.687, 3.243, 19.168], [7.434, 2.155, 15.921], [3.8, 4.406, 17.692], [3.779, 6.488, 19.298], [5.682, 5.496, 15.918], [9.315, 1.07, 17.702], [9.383, 3.284, 19.165], [11.289, 2.147, 16.344], [7.521, 4.328, 17.571], [7.501, 6.459, 19.171], [9.442, 5.341, 15.92], [-0.002, -0.0, 14.236], [3.752, 2.172, 13.926], [-0.001, 4.332, 14.267], [2.48, 4.361, 13.3], [2.493, -0.031, 13.3], [-1.219, 2.173, 13.3], [1.252, 2.168, 12.392], [5.006, 4.335, 12.392], [1.252, 6.503, 12.392], [0.0, 0.0, 11.44], [3.754, 2.168, 11.44], [0.0, 4.335, 11.44], [2.503, 4.335, 10.504], [2.503, 0.0, 10.504], [-1.252, 2.168, 10.504], [1.252, 2.168, 9.558], [5.006, 4.335, 9.558], [5.006, 0.0, 9.558], [0.0, 0.0, 8.554], [3.754, 2.168, 8.554], [0.0, 4.335, 8.554], [2.503, 4.335, 7.74], [2.503, 0.0, 7.74], [6.257, 2.168, 7.74], [1.252, 2.168, 7.0], [-2.503, 4.335, 7.0], [5.006, 0.0, 7.0]]}, "structure_after_dft": {"cell_A": [[7.509, 0.0, 0.0], [-3.754, 6.503, 0.0], [0.0, 0.0, 26.299]], "symbols": ["Hf", "Se", "Se", "Hf", "Se", "Se", "Hf", "Se", "Se", "Hf", "Se", "Se", "Mo", "Mo", "Mo", "Mo", "Mo", "Mo", "Mo", "Mo", "Mo", "Mo", "Mo", "Mo", "Mo", "Mo", "Mo", "Mo", "Mo", "Mo", "Mo", "Mo", "Mo", "Mo", "Mo", "Mo", "Mo", "Mo", "Mo"], "positions_A": [[5.68, 1.036, 17.712], [5.68, 3.247, 19.194], [7.428, 2.149, 15.942], [3.779, 4.381, 17.708], [3.766, 6.495, 19.268], [5.669, 5.499, 15.94], [9.343, 1.067, 17.71], [9.374, 3.28, 19.192], [11.277, 2.159, 16.321], [7.516, 4.33, 17.59], [7.499, 6.462, 19.194], [9.449, 5.343, 15.94], [0.0, 0.0, 14.19], [3.753, 2.168, 13.912], [0.001, 4.332, 14.249], [2.474, 4.372, 13.288], [2.486, -0.044, 13.288], [-1.205, 2.174, 13.287], [1.252, 2.168, 12.381], [5.006, 4.335, 12.381], [1.252, 6.503, 12.381], [0.0, 0.0, 11.434], [3.754, 2.168, 11.434], [0.0, 4.335, 11.434], [2.503, 4.335, 10.471], [2.503, 0.0, 10.471], [-1.252, 2.168, 10.471], [1.252, 2.168, 9.563], [5.006, 4.335, 9.563], [5.006, 0.0, 9.563], [0.0, 0.0, 8.538], [3.754, 2.168, 8.538], [0.0, 4.335, 8.538], [2.503, 4.335, 7.78], [2.503, 0.0, 7.78], [6.257, 2.168, 7.78], [1.252, 2.168, 7.017], [-2.503, 4.335, 7.017], [5.006, 0.0, 7.017]]}}, {"contact_thickness": "10 planes", "contact_strains": [-0.0249, -0.0249], "area_A2": 48.83, "weight": 0.5, "values": {"electron_barrier_eV": 0.154, "hole_barrier_eV": 0.983, "work_function_of_slab_underside_eV": 3.991, "vacuum_level_change_on_adding_sheet_eV": 0.787, "rigid_work_of_separation_J_per_m2": 1.801, "spacing_between_outer_planes_A": 1.914}, "largest_force_eV_per_A": 0.028, "structure_from_learned_potential": {"cell_A": [[7.509, 0.0, 0.0], [-3.754, 6.503, 0.0], [0.0, 0.0, 27.231]], "symbols": ["Hf", "Se", "Se", "Hf", "Se", "Se", "Hf", "Se", "Se", "Hf", "Se", "Se", "Mo", "Mo", "Mo", "Mo", "Mo", "Mo", "Mo", "Mo", "Mo", "Mo", "Mo", "Mo", "Mo", "Mo", "Mo", "Mo", "Mo", "Mo", "Mo", "Mo", "Mo", "Mo", "Mo", "Mo", "Mo", "Mo", "Mo", "Mo", "Mo", "Mo"], "positions_A": [[0.002, -0.019, 18.495], [-0.021, 2.108, 20.103], [1.931, 0.999, 16.853], [-1.962, 3.226, 18.642], [-1.895, 5.44, 20.102], [0.003, 4.3, 17.272], [3.79, 0.05, 18.631], [3.759, 2.138, 20.231], [5.668, 1.152, 16.854], [1.932, 3.162, 18.646], [1.926, 5.399, 20.102], [3.667, 4.31, 16.851], [-0.004, -0.003, 15.176], [3.753, 2.165, 15.134], [-0.001, 4.341, 14.848], [2.534, 4.341, 14.214], [2.48, 0.024, 14.214], [-1.26, 2.137, 14.213], [1.252, 2.168, 13.317], [5.006, 4.335, 13.317], [1.252, 6.503, 13.317], [0.0, 0.0, 12.387], [3.754, 2.168, 12.387], [0.0, 4.335, 12.387], [2.503, 4.335, 11.416], [2.503, 0.0, 11.416], [-1.252, 2.168, 11.416], [1.252, 2.168, 10.49], [5.006, 4.335, 10.49], [5.006, 0.0, 10.49], [0.0, 0.0, 9.542], [3.754, 2.168, 9.542], [0.0, 4.335, 9.542], [2.503, 4.335, 8.528], [2.503, 0.0, 8.528], [6.257, 2.168, 8.528], [1.252, 2.168, 7.735], [-2.503, 4.335, 7.735], [5.006, 0.0, 7.735], [0.0, 0.0, 7.0], [3.754, 2.168, 7.0], [0.0, 4.335, 7.0]]}, "structure_after_dft": {"cell_A": [[7.509, 0.0, 0.0], [-3.754, 6.503, 0.0], [0.0, 0.0, 27.231]], "symbols": ["Hf", "Se", "Se", "Hf", "Se", "Se", "Hf", "Se", "Se", "Hf", "Se", "Se", "Mo", "Mo", "Mo", "Mo", "Mo", "Mo", "Mo", "Mo", "Mo", "Mo", "Mo", "Mo", "Mo", "Mo", "Mo", "Mo", "Mo", "Mo", "Mo", "Mo", "Mo", "Mo", "Mo", "Mo", "Mo", "Mo", "Mo", "Mo", "Mo", "Mo"], "positions_A": [[0.0, -0.009, 18.525], [-0.019, 2.124, 20.12], [1.932, 1.004, 16.866], [-1.929, 3.23, 18.629], [-1.896, 5.442, 20.118], [0.001, 4.32, 17.238], [3.772, 0.037, 18.626], [3.756, 2.154, 20.188], [5.665, 1.156, 16.866], [1.914, 3.201, 18.63], [1.916, 5.408, 20.119], [3.666, 4.317, 16.866], [-0.001, -0.003, 15.184], [3.756, 2.167, 15.134], [-0.0, 4.337, 14.818], [2.556, 4.34, 14.216], [2.472, 0.044, 14.216], [-1.274, 2.118, 14.217], [1.252, 2.168, 13.301], [5.006, 4.335, 13.301], [1.252, 6.503, 13.301], [0.0, 0.0, 12.354], [3.754, 2.168, 12.354], [0.0, 4.335, 12.354], [2.503, 4.335, 11.425], [2.503, 0.0, 11.425], [-1.252, 2.168, 11.425], [1.252, 2.168, 10.475], [5.006, 4.335, 10.475], [5.006, 0.0, 10.475], [0.0, 0.0, 9.538], [3.754, 2.168, 9.538], [0.0, 4.335, 9.538], [2.503, 4.335, 8.559], [2.503, 0.0, 8.559], [6.257, 2.168, 8.559], [1.252, 2.168, 7.763], [-2.503, 4.335, 7.763], [5.006, 0.0, 7.763], [0.0, 0.0, 7.0], [3.754, 2.168, 7.0], [0.0, 4.335, 7.0]]}}], "notes_on_the_results": {"notes": ["in the slab's own method the sheet's conduction edge lies at −0.01 eV from the Fermi level, so with 0.1 eV of smearing electrons enter that band and hold the Fermi level there; the electron barrier uses HSE06's edge with its spin–orbit shift, which lies at +0.17 eV from that one", "the sheet is chemically bound, by over 1 J/m², so mixed states may lie in its gap, and the barriers only say where the free sheet's edges would lie"]}, "run_times": ["starting structure from the learned potential PET-MAD, 2 runs (39 to 42 atoms): 32 to 36 s each on 16 vCPUs (Intel Xeon).", "r²SCAN+rVV10 relaxation in our DFT code, 2 runs (39 to 42 atoms): 195 to 205 s each on 16 vCPUs (Intel Xeon).", "r²SCAN+rVV10 single point in our DFT code, 2 runs (39 to 42 atoms): 94 to 110 s each on 16 vCPUs (AMD EPYC).", "r²SCAN+rVV10 single points on the whole and its two parts in our DFT code, 2 runs (39 to 42 atoms): 85 to 123 s each on 16 vCPUs (AMD EPYC)."]}